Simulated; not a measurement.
{"material": "Al(111) on TiSi₂(001) (C49 structure)", "family": "metal films on silicides and a germanide", "design": {"metal": "Al(111)", "substrate": "C49-TiSi2(001)"}, "interface": "Al(111) on TiSi₂(001) (C49 structure)", "metal_structure": "fcc", "model": "A clean film on a clean face, at 0 K. It is strained to a common cell with at least six of its atoms to a layer, and never to a smaller one or a multiple of that, even where the two lattices match, so it usually meets the face at many different sites. The work of adhesion is the work to part them, or twice the metal's surface energy if that is less. The contact angle follows from it by the Young–Dupré equation.", "method": "r²SCAN+rVV10 with PAW at 450 eV, in the DFT code. The learned potential PET-MAD searched for the face's reconstruction and the film's placing, and DFT relaxed the lowest that it found, with the ceramic's lower half held and the film's outer layers rigid. There is no dipole correction. Each material's crystal and surface energy, and an insulator's band edges, were calculated once beforehand, and aren't among this design's timed runs.", "check_against_measurements": {"summary": "No measurement of wetting was found for these crystals, so the values are unchecked. On insulating oxides and halides, the same method's changes were 0.73 J/m² off, against 0.84 for predicting none.", "properties": {}}, "work_of_adhesion_J_per_m2": 2.06, "work_to_part_J_per_m2": 2.18, "work_to_part_before_sides_relax_J_per_m2": 2.34, "work_to_part_by_PET_MAD_J_per_m2": 1.94, "given_back_as_sides_relax_J_per_m2": {"film": 0.1, "ceramic": 0.06}, "contact_angle_degrees": 0, "metal_surface_energy_J_per_m2": 1.03, "ceramic_surface_energy_mean_of_both_faces_J_per_m2": 1.88, "first_layer_above_highest_ceramic_atom_angstrom": 2.07, "first_layer_to_nearest_ceramic_atom": {"Al–Ti": {"least_angstrom": 2.67, "mean_angstrom": 3.18, "film_atoms": 14, "film_atoms_near_the_least": 8, "near_means_within_angstrom": 0.35}, "Al–Si": {"least_angstrom": 2.47, "mean_angstrom": 2.65, "film_atoms": 14, "film_atoms_near_the_least": 13, "near_means_within_angstrom": 0.35}}, "in_the_top_angstrom_of_a_cell_of_the_bare_face": "2 Si and 1 Ti", "area_angstrom2": 94.9, "film_principal_strains": [0.0419, -0.0564], "angle_as_laid_between_film_shortest_in_plane_bond_and_face_shortest_repeat_degrees": 20.9, "k_mesh": [4, 2, 1], "crystals": ["TiSi₂ is indexed in Cmcm, with a = 3.521 Å, b = 13.469 Å, c = 3.562 Å, as DFT relaxed it. It started from the Materials Project's entry mp-1077503, which PET-MAD relaxed first."], "structure_relaxed_by_PET_MAD": {"cell_angstrom": [[-1.781, -6.814, 0.0], [13.031, -3.407, 0.0], [0.0, 0.0, 29.235]], "elements": ["Ti", "Ti", "Ti", "Ti", "Si", "Si", "Si", "Si", "Si", "Si", "Si", "Si", "Ti", "Ti", "Ti", "Ti", "Si", "Si", "Si", "Si", "Si", "Si", "Si", "Si", "Ti", "Ti", "Ti", "Ti", "Si", "Si", "Si", "Si", "Si", "Si", "Si", "Si", "Ti", "Ti", "Ti", "Ti", "Si", "Si", "Si", "Si", "Si", "Si", "Si", "Si", "Ti", "Ti", "Ti", "Ti", "Si", "Si", "Si", "Si", "Si", "Si", "Si", "Si", "Ti", "Ti", "Ti", "Ti", "Si", "Si", "Si", "Si", "Si", "Si", "Si", "Si", "Al", "Al", "Al", "Al", "Al", "Al", "Al", "Al", "Al", "Al", "Al", "Al", "Al", "Al", "Al", "Al", "Al", "Al", "Al", "Al", "Al", "Al", "Al", "Al", "Al", "Al", "Al", "Al", "Al", "Al", "Al", "Al", "Al", "Al", "Al", "Al", "Al", "Al", "Al", "Al", "Al", "Al", "Al", "Al", "Al", "Al", "Al", "Al", "Al", "Al", "Al", "Al", "Al", "Al", "Al", "Al"], "positions_angstrom": [[3.86, -6.47, 5.693], [4.751, -3.063, 5.693], [10.821, -6.47, 5.693], [11.712, -3.063, 5.693], [-0.735, -5.268, 5.5], [0.155, -1.861, 5.5], [6.226, -5.268, 5.5], [7.116, -1.861, 5.5], [2.367, -4.26, 5.622], [3.258, -0.853, 5.622], [9.328, -4.26, 5.622], [8.437, -7.667, 5.622], [0.416, -3.749, 7.372], [1.306, -0.342, 7.372], [7.377, -3.749, 7.372], [6.486, -7.156, 7.372], [4.877, -4.915, 7.392], [5.768, -1.508, 7.392], [11.838, -4.915, 7.392], [10.947, -8.322, 7.392], [1.913, -5.961, 7.321], [2.804, -2.554, 7.321], [8.874, -5.961, 7.321], [9.764, -2.554, 7.321], [3.837, -6.463, 9.174], [4.728, -3.056, 9.174], [10.798, -6.463, 9.174], [11.689, -3.056, 9.174], [-0.573, -5.31, 9.174], [0.318, -1.903, 9.174], [6.388, -5.31, 9.174], [7.279, -1.903, 9.174], [2.362, -4.257, 9.174], [3.253, -0.85, 9.174], [9.323, -4.257, 9.174], [8.432, -7.664, 9.174], [0.46, -3.745, 10.927], [1.346, -0.347, 10.925], [7.408, -3.762, 10.93], [6.514, -7.18, 10.929], [4.84, -4.907, 10.963], [5.738, -1.508, 10.967], [11.807, -4.892, 10.92], [10.904, -8.316, 10.914], [1.936, -5.952, 10.962], [2.826, -2.552, 10.954], [8.877, -5.97, 10.919], [9.78, -2.561, 10.934], [3.838, -6.475, 12.743], [4.722, -3.053, 12.762], [10.805, -6.464, 12.619], [11.701, -3.04, 12.679], [-0.6, -5.273, 12.682], [0.291, -1.866, 12.704], [6.387, -5.342, 12.709], [7.265, -1.931, 12.741], [2.361, -4.225, 12.803], [1.439, -7.633, 12.794], [9.339, -4.29, 12.696], [8.439, -7.675, 12.724], [0.351, -3.688, 14.402], [1.166, -0.231, 14.425], [7.494, -3.873, 14.409], [6.547, -7.215, 14.438], [5.012, -5.006, 14.611], [5.939, -1.64, 14.702], [11.742, -4.956, 14.507], [10.962, -8.177, 14.564], [1.823, -5.911, 14.484], [2.699, -2.439, 14.575], [9.004, -6.037, 14.488], [8.045, -9.425, 14.455], [10.127, -9.834, 16.361], [8.201, -13.9, 16.766], [7.808, -11.201, 16.505], [13.077, -11.101, 16.93], [12.597, -8.475, 16.641], [10.689, -12.528, 16.767], [15.56, -12.256, 16.692], [15.435, -9.618, 16.904], [13.173, -13.823, 16.749], [18.185, -13.332, 16.912], [18.008, -10.666, 16.832], [15.815, -14.83, 17.016], [20.615, -11.864, 16.797], [18.474, -15.959, 16.626], [9.52, -11.163, 18.957], [9.272, -8.484, 19.056], [7.144, -12.602, 18.989], [12.214, -12.414, 19.116], [11.862, -9.724, 19.075], [9.841, -13.852, 19.061], [14.827, -13.592, 19.175], [14.623, -10.942, 19.157], [12.458, -15.102, 19.087], [17.582, -14.812, 19.129], [17.227, -12.127, 19.111], [16.979, -9.463, 19.208], [19.959, -13.34, 19.077], [19.615, -10.664, 19.163], [8.811, -12.584, 21.432], [8.516, -9.908, 21.432], [8.222, -7.231, 21.432], [11.476, -13.801, 21.432], [11.181, -11.124, 21.432], [10.887, -8.447, 21.432], [14.141, -15.018, 21.432], [13.846, -12.341, 21.432], [13.552, -9.664, 21.432], [16.806, -16.235, 21.432], [16.512, -13.558, 21.432], [16.217, -10.881, 21.432], [19.177, -14.774, 21.432], [18.882, -12.098, 21.432], [10.195, -9.826, 23.735], [8.119, -13.963, 23.735], [7.824, -11.286, 23.735], [12.86, -11.043, 23.735], [12.565, -8.366, 23.735], [10.489, -12.503, 23.735], [15.525, -12.26, 23.735], [15.23, -9.583, 23.735], [13.154, -13.72, 23.735], [18.19, -13.477, 23.735], [17.895, -10.8, 23.735], [15.819, -14.937, 23.735], [20.56, -12.016, 23.735], [18.484, -16.153, 23.735]]}, "structure_relaxed_by_DFT": {"cell_angstrom": [[-1.781, -6.814, 0.0], [13.031, -3.407, 0.0], [0.0, 0.0, 29.235]], "elements": ["Ti", "Ti", "Ti", "Ti", "Si", "Si", "Si", "Si", "Si", "Si", "Si", "Si", "Ti", "Ti", "Ti", "Ti", "Si", "Si", "Si", "Si", "Si", "Si", "Si", "Si", "Ti", "Ti", "Ti", "Ti", "Si", "Si", "Si", "Si", "Si", "Si", "Si", "Si", "Ti", "Ti", "Ti", "Ti", "Si", "Si", "Si", "Si", "Si", "Si", "Si", "Si", "Ti", "Ti", "Ti", "Ti", "Si", "Si", "Si", "Si", "Si", "Si", "Si", "Si", "Ti", "Ti", "Ti", "Ti", "Si", "Si", "Si", "Si", "Si", "Si", "Si", "Si", "Al", "Al", "Al", "Al", "Al", "Al", "Al", "Al", "Al", "Al", "Al", "Al", "Al", "Al", "Al", "Al", "Al", "Al", "Al", "Al", "Al", "Al", "Al", "Al", "Al", "Al", "Al", "Al", "Al", "Al", "Al", "Al", "Al", "Al", "Al", "Al", "Al", "Al", "Al", "Al", "Al", "Al", "Al", "Al", "Al", "Al", "Al", "Al", "Al", "Al", "Al", "Al", "Al", "Al", "Al", "Al"], "positions_angstrom": [[3.86, -6.47, 5.693], [4.751, -3.063, 5.693], [10.821, -6.47, 5.693], [11.712, -3.063, 5.693], [-0.735, -5.268, 5.5], [0.155, -1.861, 5.5], [6.226, -5.268, 5.5], [7.116, -1.861, 5.5], [2.367, -4.26, 5.622], [3.258, -0.853, 5.622], [9.328, -4.26, 5.622], [8.437, -7.667, 5.622], [0.416, -3.749, 7.372], [1.306, -0.342, 7.372], [7.377, -3.749, 7.372], [6.486, -7.156, 7.372], [4.877, -4.915, 7.392], [5.768, -1.508, 7.392], [11.838, -4.915, 7.392], [10.947, -8.322, 7.392], [1.913, -5.961, 7.321], [2.804, -2.554, 7.321], [8.874, -5.961, 7.321], [9.764, -2.554, 7.321], [3.837, -6.463, 9.174], [4.728, -3.056, 9.174], [10.798, -6.463, 9.174], [11.689, -3.056, 9.174], [-0.573, -5.31, 9.174], [0.318, -1.903, 9.174], [6.388, -5.31, 9.174], [7.279, -1.903, 9.174], [2.362, -4.257, 9.174], [3.253, -0.85, 9.174], [9.323, -4.257, 9.174], [8.432, -7.664, 9.174], [0.449, -3.746, 10.949], [1.342, -0.339, 10.954], [7.4, -3.763, 10.952], [6.504, -7.172, 10.95], [4.853, -4.916, 10.971], [5.745, -1.509, 10.973], [11.828, -4.895, 10.937], [10.93, -8.32, 10.935], [1.94, -5.956, 10.971], [2.829, -2.551, 10.965], [8.882, -5.97, 10.937], [9.782, -2.563, 10.95], [3.86, -6.487, 12.772], [4.748, -3.065, 12.771], [10.824, -6.464, 12.66], [11.714, -3.042, 12.723], [-0.597, -5.281, 12.724], [0.297, -1.862, 12.736], [6.382, -5.339, 12.732], [7.272, -1.931, 12.755], [2.381, -4.228, 12.809], [1.461, -7.641, 12.813], [9.349, -4.291, 12.73], [8.448, -7.672, 12.744], [0.382, -3.692, 14.432], [1.224, -0.249, 14.475], [7.482, -3.864, 14.431], [6.552, -7.214, 14.466], [5.01, -5.003, 14.629], [5.944, -1.665, 14.71], [11.772, -4.937, 14.533], [10.988, -8.196, 14.606], [1.872, -5.912, 14.491], [2.753, -2.464, 14.574], [8.987, -6.039, 14.522], [8.053, -9.416, 14.482], [10.18, -9.823, 16.447], [8.21, -13.891, 16.79], [7.82, -11.19, 16.532], [13.067, -11.066, 17.014], [12.62, -8.453, 16.682], [10.714, -12.505, 16.783], [15.569, -12.21, 16.746], [15.383, -9.57, 16.948], [13.202, -13.77, 16.776], [18.18, -13.304, 16.93], [17.983, -10.639, 16.834], [15.837, -14.817, 17.03], [20.602, -11.868, 16.818], [18.485, -15.945, 16.66], [9.508, -11.181, 19.022], [9.279, -8.499, 19.089], [7.131, -12.631, 19.026], [12.224, -12.429, 19.165], [11.843, -9.729, 19.119], [9.831, -13.856, 19.103], [14.826, -13.616, 19.207], [14.642, -10.962, 19.201], [12.441, -15.113, 19.124], [17.576, -14.826, 19.159], [17.223, -12.138, 19.145], [16.958, -9.469, 19.234], [19.962, -13.361, 19.108], [19.594, -10.682, 19.206], [8.812, -12.591, 21.465], [8.518, -9.914, 21.465], [8.223, -7.237, 21.465], [11.477, -13.807, 21.465], [11.183, -11.13, 21.465], [10.888, -8.454, 21.465], [14.142, -15.024, 21.465], [13.848, -12.347, 21.465], [13.553, -9.67, 21.465], [16.808, -16.241, 21.465], [16.513, -13.564, 21.465], [16.218, -10.887, 21.465], [19.178, -14.781, 21.465], [18.884, -12.104, 21.465], [10.196, -9.833, 23.768], [8.12, -13.97, 23.768], [7.826, -11.293, 23.768], [12.861, -11.049, 23.768], [12.567, -8.372, 23.768], [10.491, -12.51, 23.768], [15.526, -12.266, 23.768], [15.232, -9.589, 23.768], [13.156, -13.726, 23.768], [18.192, -13.483, 23.768], [17.897, -10.806, 23.768], [15.821, -14.943, 23.768], [20.562, -12.023, 23.768], [18.486, -16.16, 23.768]]}, "work_of_adhesion_is_capped": "The calculated work to part is larger than the metal's own work of cohesion, so the work of adhesion is the latter. The work to part is the interface's, and a margin of under about 0.1 J/m² doesn't settle which would break first.", "run_times": ["search of a film's placings with PET-MAD (128 atoms): 91 s on 16 vCPUs (AMD EPYC).", "r²SCAN+rVV10 relaxation of a slab, 5 runs (56 to 128 atoms): 30 to 171 s each on 16 vCPUs (AMD EPYC)."]}